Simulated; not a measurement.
{"formula": "Mn7Ti(PO4)12", "space_group": "P1", "property": "Bader charges", "method": {"name": "r²SCAN+U (U = 1.7 eV on Mn and 1.4 eV on Ti), with Bader's analysis of the density", "program": "our DFT code", "known_error": "In our tests on over 100 crystals, our DFT code's and VASP's mean charges of an element differed by 0.01 e in the median, and by about 0.3 e at most, in perchlorates, where our DFT code's match a calculation with all the electrons."}, "notes": ["Sites are numbered by element in the order of the structure's list, and are given only where an element's atoms differ by 0.05 e or more.", "A Bader charge is not an oxidation state: in a salt it's usually smaller, and in an alloy it also counts how the atoms share the space.", "Our own script averages the atoms' charges, and gives any maximum of the density on a bond between two like atoms of a non-metal or metalloid to those atoms.", "Electrons between the atoms, as in an electride, count as an atom's unless the density has a maximum there.", "The remaining notes are on the crystal's structure and ground state.", "r²SCAN+U can choose the wrong magnetic order, or give one to a crystal that really has none."], "caution": "The crystal's structure or ground state is in some doubt; see the notes after the results.", "structure": {"cell": {"a": 8.388, "b": 8.152, "c": 11.459, "alpha": 91.01, "beta": 90.05, "gamma": 90.09}, "sites": [["Mn", "1a", 0, 0, 0], ["Mn", "1a", 0.0053, 0.5077, 0.2659], ["Mn", "1a", 0.4449, 0.5048, 0.4997], ["Mn", "1a", 0.5022, 0.007, 0.2626], ["Mn", "1a", 0.5078, 0.4976, 0.0026], ["Mn", "1a", 0.9462, 0.0033, 0.4958], ["Mn", "1a", 0.9445, 0.5046, 0.7671], ["Ti", "1a", 0.4519, 0.0052, 0.7587], ["P", "1a", 0.0816, 0.8619, 0.7296], ["P", "1a", 0.09, 0.3633, 0.5279], ["P", "1a", 0.2235, 0.2953, 0.8762], ["P", "1a", 0.2271, 0.7903, 0.375], ["P", "1a", 0.3558, 0.8575, 0.0292], ["P", "1a", 0.3558, 0.36, 0.2349], ["P", "1a", 0.5975, 0.1536, 0.5232], ["P", "1a", 0.5903, 0.6344, 0.7399], ["P", "1a", 0.7232, 0.7202, 0.3895], ["P", "1a", 0.7288, 0.2235, 0.8946], ["P", "1a", 0.8613, 0.144, 0.2353], ["P", "1a", 0.8549, 0.6493, 0.0312], ["O", "1a", 0.046, 0.8911, 0.859], ["O", "1a", 0.0323, 0.4695, 0.4264], ["O", "1a", 0.0457, 0.6831, 0.6978], ["O", "1a", 0.0964, 0.1808, 0.4903], ["O", "1a", 0.1052, 0.1807, 0.9351], ["O", "1a", 0.1497, 0.6868, 0.2756], ["O", "1a", 0.1435, 0.4485, 0.8309], ["O", "1a", 0.1033, 0.8458, 0.4661], ["O", "1a", 0.1749, 0.3758, 0.215], ["O", "1a", 0.1896, 0.9131, 0.0667], ["O", "1a", 0.2603, 0.8911, 0.7096], ["O", "1a", 0.2552, 0.4229, 0.5659], ["O", "1a", 0.3475, 0.3419, 0.9685], ["O", "1a", 0.304, 0.9414, 0.3219], ["O", "1a", 0.2988, 0.1943, 0.7759], ["O", "1a", 0.3494, 0.6933, 0.4432], ["O", "1a", 0.3974, 0.1834, 0.197], ["O", "1a", 0.3551, 0.6741, -0.0061], ["O", "1a", 0.3936, 0.3918, 0.3627], ["O", "1a", 0.4052, 0.9558, 0.9229], ["O", "1a", 0.4721, 0.6207, 0.639], ["O", "1a", 0.5145, 0.0284, 0.6009], ["O", "1a", 0.4743, 0.8827, 0.1283], ["O", "1a", 0.4558, 0.4791, 0.1619], ["O", "1a", 0.5354, 0.5277, 0.8411], ["O", "1a", 0.5506, 0.1254, 0.3967], ["O", "1a", 0.5918, 0.8166, 0.7776], ["O", "1a", 0.5482, 0.3252, 0.5645], ["O", "1a", 0.6024, 0.824, 0.3246], ["O", "1a", 0.6559, 0.3234, 0.997], ["O", "1a", 0.6019, 0.1641, 0.8076], ["O", "1a", 0.6438, 0.5706, 0.4425], ["O", "1a", 0.6948, 0.0888, 0.1971], ["O", "1a", 0.6737, 0.6357, 0.0503], ["O", "1a", 0.7801, 0.1465, 0.5331], ["O", "1a", 0.7545, 0.5788, 0.6977], ["O", "1a", 0.8454, 0.6623, 0.299], ["O", "1a", 0.8036, 0.0683, 0.9444], ["O", "1a", 0.7986, 0.8249, 0.4892], ["O", "1a", 0.8528, 0.3187, 0.8273], ["O", "1a", 0.8584, 0.3269, 0.2735], ["O", "1a", 0.8967, 0.8266, 0.0685], ["O", "1a", 0.8921, 0.6226, 0.9025], ["O", "1a", 0.9204, 0.0357, 0.3343], ["O", "1a", 0.9797, 0.9789, 0.657], ["O", "1a", 0.9778, 0.3798, 0.6316], ["O", "1a", 0.9533, 0.5306, 0.1053], ["O", "1a", 0.9771, 0.1277, 0.133]], "relaxed_in": "r²SCAN+U (U = 1.7 eV on Mn and 1.4 eV on Ti)", "starting_structure": "a calculated one from the Materials Project"}, "values": {"mean_charges_e": {"Mn": 2.17, "Ti": 2.51, "P": 3.9, "O": -1.34}, "charges_of_unlike_sites_e": {"O1": -1.34, "O2": -1.33, "O3": -1.34, "O4": -1.32, "O5": -1.28, "O6": -1.32, "O7": -1.38, "O8": -1.32, "O9": -1.34, "O10": -1.32, "O11": -1.37, "O12": -1.31, "O13": -1.34, "O14": -1.36, "O15": -1.3, "O16": -1.36, "O17": -1.32, "O18": -1.29, "O19": -1.4, "O20": -1.35, "O21": -1.35, "O22": -1.42, "O23": -1.36, "O24": -1.34, "O25": -1.37, "O26": -1.38, "O27": -1.36, "O28": -1.34, "O29": -1.34, "O30": -1.35, "O31": -1.41, "O32": -1.36, "O33": -1.31, "O34": -1.34, "O35": -1.33, "O36": -1.33, "O37": -1.35, "O38": -1.35, "O39": -1.31, "O40": -1.39, "O41": -1.29, "O42": -1.31, "O43": -1.4, "O44": -1.35, "O45": -1.36, "O46": -1.35, "O47": -1.34, "O48": -1.33}, "mean_basin_volumes_Å3": {"Mn": 6.5, "Ti": 6.8, "P": 2.7, "O": 14.5}}, "ground_state": {"method": "r²SCAN+U", "program": "our DFT code", "energy_above_hull_meV_per_atom": 85, "magnetic_order": "ferrimagnetic", "kind_of_order_is_decided_in_this_method": false}, "notes_on_the_results": {"notes": ["The remaining notes are on the crystal's structure and ground state.", "The crystal's relaxation moved far from the starting structure.", "The magnetic order is undecided, since the lowest states are too close to rank with confidence.", "The ground state's Fermi level lies about 0.2 eV below a gap of about 1.8 eV, with 4 holes between them for every 68 atoms.", "The crystal comes out as a metal with its U, which suits insulators: a U favours moments, and an order of charges or orbitals that would open a gap can be missed."]}, "run_times": {"this_property": ["Our DFT code, r²SCAN+U single point with Bader charges (68 atoms, 144 k-points, spin-polarised): 34 min on 32 vCPUs (Intel Xeon)."]}}